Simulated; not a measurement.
{"formula": "CaCrNiP2", "space_group": "I-4m2", "property": "magnetic moments under pressure", "method": {"name": "r²SCAN, from cells of slightly less and more volume with the shape and atoms relaxed, at 0 K", "program": "dft", "known_error": "In our tests of r²SCAN on three strongly magnetic metals, the net moment's fall with pressure was within 12% of the measured one in two of them, but three times too small in YFe₂, and in 29 crystals whose d ln m/d ln V was 1 or more, another meta-GGA found no magnetic order in half, and typically differed by a factor of two in the rest."}, "notes": ["The remaining notes are on the crystal's structure and ground state.", "r²SCAN puts the magnetic metals Cr, Fe and Co too low in energy beside many of their compounds, so one that has been made can seem unstable, most of all where that element is among its competing phases.", "r²SCAN can give a metal moments that are too large, or that the real one lacks, and can choose the wrong order."], "values": {"log_moment_slope_with_log_volume": 1.3, "hydrostatic_bulk_modulus_GPa": 69.9}, "structure": {"cell": {"a": 3.774, "c": 11.475}, "sites": [["Ca", "2a", 0, 0, 0], ["Cr", "2c", 0, 0.5, 0.25], ["Ni", "2d", 0, 0.5, 0.75], ["P", "4e", 0, 0, 0.3625]], "relaxed_in": "r²SCAN", "starting_structure": "a calculated one from the Alexandria database"}, "ground_state": {"method": "r²SCAN", "program": "dft", "energy_above_hull_meV_per_atom": 34, "magnetic_order": "ferrimagnetic"}, "notes_on_the_results": {"notes": ["With 2% less and more volume (steps of 0.02 in ln V), and the shape and atoms relaxed, in the same magnetic order, the pressure changes by +1.42 and −1.37 GPa, which is a bulk modulus of 69.9 GPa. Each 1% of volume changes a by 0.16% and c by 0.68%.", "The integral of the spin density's size, which is 0.67 μB per atom, changes by −2.65% when squeezed and by +2.56% when stretched, so d ln m/d ln V is 1.30. The net moment changes by −0.014 and +0.010 μB per formula unit."]}, "run_times": {"this_property": ["r²SCAN relaxation in a fixed cell, 7 runs (5 atoms, 972 k-points, spin-polarised): from 8 s (1 step) to 18 s (2 steps) on 16 vCPUs (AMD EPYC), summing to 84 s."]}}